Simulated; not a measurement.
{"formula": "Ba2SiSe4", "space_group": "P2_1/m", "property": "point defect", "of": {"defect": "F on Se's site", "site": ["Se", "4f", 0.0112, 0.5052, 0.277]}, "method": {"name": "HSE06 supercell at one k-point, with the atoms held where r²SCAN+rVV10 left them after a search in PBEsol, and corrected for its size", "program": "VASP 6.6.1, with our DFT code for the band gap and the permittivities, and pydefect 0.10.1 for the correction", "known_error": "Twenty donors' levels were 0.13 eV from measured ones on average, but the eight deeper than 0.1 eV were 0.3 off and the worst 1.2."}, "notes": ["Charges from +1 to −1 were calculated, in a supercell of 56 atoms whose images lie 11.8 Å apart. There, at one mean-value k-point, away from Γ, VASP relaxed 13 defect structures with PBEsol, and then, with r²SCAN+rVV10, the best at each charge that the defect held. A relaxation stops, often at its first step in the second functional, once it is predicted to gain under 4 meV more in the first or 8 meV in the second, and that gain is counted. One that runs out of steps may have up to 50 meV left. The size correction (after Kumagai and Oba) uses a static permittivity of 10.3 to 18.2 by axis. Of three sites it is on the one that is lowest at a charge of +1, by 0.12 and 0.15 eV in PBEsol. Its other charges were started only there, and on another site its levels may differ.", "The remaining notes are on the crystal's structure and ground state.", "The gap in r²SCAN+rVV10 is typically 20 to 30% too narrow, by our tests."], "caution": "Some of these results are doubtful; see the notes after them.", "values": {"host_band_gap_eV": 3.25, "stable_charges": [1, -1], "transition_levels": [{"charges": "+1/-1", "above_valence_band_eV": 2.28, "below_conduction_band_eV": 0.97}]}, "structure": {"cell": {"a": 6.878, "b": 7.03, "c": 9.194, "beta": 109.24}, "sites": [["Ba", "2e", 0.2088, 0.25, 0.0415], ["Ba", "2e", 0.2956, 0.25, 0.5813], ["Si", "2e", 0.8007, 0.25, 0.2148], ["Se", "2e", 0.589, 0.25, 0.3595], ["Se", "2e", 0.6444, 0.25, 0.9534], ["Se", "4f", 0.0112, 0.5052, 0.277]], "relaxed_in": "r²SCAN+rVV10", "starting_structure": "a calculated one from the Materials Project"}, "ground_state": {"method": "r²SCAN+rVV10", "program": "our DFT code", "energy_above_hull_meV_per_atom": 0, "magnetic_order": "none"}, "notes_on_the_results": {"notes": ["VASP then ran HSE06 on four of the defect's structures and on the perfect cell, with the atoms held. Those are the states that were stable in r²SCAN or might become so, and the hybrid hasn't tested any other charge. The valence-band top is the perfect cell's highest level, moved by r²SCAN's step from its k-point to the true top, and the gap of 3.2 eV is HSE06's by our DFT code.", "As the Fermi level rises through the gap, the defect's charge goes from +1 to −1. (+1/−1) lies 2.28 eV above the valence-band top and 0.97 eV below the conduction-band bottom. It takes more than one electron at once (negative U), and there the charge 0 lies 0.63 eV higher.", "Counting from the valence-band top, the study from r²SCAN+rVV10's energies, in the same gap, has (+1/−1) at 2.19 eV.", "At a charge of +1, it has 1 Si at 1.70 Å, where Se had 1 Si at 2.26 Å, and lies 0.8 Å off the site. At a charge of −1, it has 3 Ba at 2.59 to 2.76 Å and 1 Se at 3.05 Å, where Se had 1 Si at 2.26 Å (of which 1 Si is now 3.72 Å away), and lies 2.1 Å off the site.", "At a charge of −1 it has moved so far that it is really an interstitial beside a vacancy. Only the nearest neighbours are listed, so longer bonds may be left out.", "HSE06 often makes so wide a gap too narrow, by a few tenths of an eV or, in the widest, by over 2 eV, so levels may lie further from one edge or both than is given, and one just inside the true gap may be missed.", "The remaining notes are on the crystal's structure and ground state.", "Learned potentials relaxed some other structures of this formula and put them higher, and DFT didn't calculate them, so one may still be lower."]}, "run_times": {"this_property": ["Our DFT code, r²SCAN single point, 2 runs (14 atoms): 5 s (24 k-points) and 21 s (96 k-points) on 4 vCPUs.", "Our DFT code, r²SCAN single point with band energies, 4 runs (14 atoms): from 14 s (24 k-points, bands at 11 k-points) to 31 s (24 k-points, bands at 75 k-points) on 4 vCPUs, summing to 90 s.", "Our DFT code, HSE06 single point with band energies (14 atoms, 24 k-points, bands at 1 k-point): 2.8 min on 16 vCPUs (AMD EPYC).", "Our DFT code, r²SCAN DFPT Γ-point phonons, permittivity and Born charges with their ground state (14 atoms, 36 k-points, 96-point k-mesh for the density and further k-points of its own for the field's response): 2.9 min on 16 vCPUs (AMD EPYC).", "pydefect, finite-size charge corrections, 17 runs: 2 to 3 s each on 4 vCPUs (AMD EPYC), summing to 39 s.", "Its runs, timed or not, include those on the perfect crystal, and the semilocal search for the defect's structures."]}}